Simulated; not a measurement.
{"formula": "CsLi2(OH)3", "space_group": "P2_1/m", "property": "infrared spectrum", "method": {"name": "r²SCAN, from the harmonic vibrations at Γ and the Born charges", "program": "dft", "known_error": "In our tests of r²SCAN on 200 measured infrared and Raman lines of 41 crystals, half of the frequencies were within 1.6% and nine in ten within 7%, soft ones worst, but no intensity was compared with a measurement."}, "notes": ["By symmetry, the optical modes are 17Ag + 10Bg, seen in Raman spectra alone; and 9Au + 15Bu, seen in infrared spectra alone.", "Only a few kinds of bond are examined in naming a mode's motion, so it may also stretch others.", "The lines are at their harmonic, transverse frequencies. Stability away from Γ wasn't calculated. Intensities are areas, averaged over directions and for a mole of the formula as it's written. A relative one has the largest as 100, and is null where symmetry forbids the line. Brackets give the direction of the field that is absorbed. Only the main shares of the kinetic energy are given.", "Harmonic stretches of bonds to H lie several per cent above the real ones.", "The remaining notes are on the crystal's structure and ground state.", "The gap in r²SCAN is typically 20 to 30% too narrow, by our tests."], "caution": "The crystal's structure or ground state is in some doubt; see the notes after the results.", "values": {"infrared_active_lines": 24, "strongest_line_cm-1": 424, "its_intensity_km_per_mol": 633, "total_intensity_km_per_mol": 3059, "highest_polar_longitudinal_frequency_cm-1": 3822, "lines": [{"frequency_cm-1": 55, "symmetry": "Ag", "relative_intensity": null, "raman_active": true, "kinetic_energy": "Cs 90%"}, {"frequency_cm-1": 61, "symmetry": "Bg", "relative_intensity": null, "raman_active": true, "kinetic_energy": "Cs 99%"}, {"frequency_cm-1": 62, "symmetry": "Ag", "relative_intensity": null, "raman_active": true, "kinetic_energy": "Cs 99%"}, {"frequency_cm-1": 99, "symmetry": "Bu (⊥ b)", "relative_intensity": 9, "raman_active": false, "kinetic_energy": "O 54%, Cs 32%", "motion": "shifts OH groups"}, {"frequency_cm-1": 104, "symmetry": "Bu (⊥ b)", "relative_intensity": 11, "raman_active": false, "kinetic_energy": "O 56%, Cs 32%", "motion": "shifts OH groups"}, {"frequency_cm-1": 112, "symmetry": "Au (∥ b)", "relative_intensity": 11, "raman_active": false, "kinetic_energy": "O 52%, Cs 32%, Li 15%"}, {"frequency_cm-1": 124, "symmetry": "Ag", "relative_intensity": null, "raman_active": true, "kinetic_energy": "O 82%", "motion": "shifts OH groups"}, {"frequency_cm-1": 151, "symmetry": "Bg", "relative_intensity": null, "raman_active": true, "kinetic_energy": "O 77%, Li 20%", "motion": "shifts OH groups"}, {"frequency_cm-1": 156, "symmetry": "Bu (⊥ b)", "relative_intensity": 12, "raman_active": false, "kinetic_energy": "O 95%", "motion": "shifts OH groups"}, {"frequency_cm-1": 186, "symmetry": "Ag", "relative_intensity": null, "raman_active": true, "kinetic_energy": "O 95%", "motion": "shifts OH groups"}, {"frequency_cm-1": 196, "symmetry": "Ag", "relative_intensity": null, "raman_active": true, "kinetic_energy": "O 79%", "motion": "shifts OH groups"}, {"frequency_cm-1": 197, "symmetry": "Bu (⊥ b)", "relative_intensity": 5, "raman_active": false, "kinetic_energy": "O 96%", "motion": "shifts OH groups"}, {"frequency_cm-1": 226, "symmetry": "Ag", "relative_intensity": null, "raman_active": true, "kinetic_energy": "O 93%", "motion": "shifts OH groups"}, {"frequency_cm-1": 238, "symmetry": "Au (∥ b)", "relative_intensity": 2, "raman_active": false, "kinetic_energy": "O 85%", "motion": "shifts OH groups"}, {"frequency_cm-1": 251, "symmetry": "Bg", "relative_intensity": null, "raman_active": true, "kinetic_energy": "O 92%", "motion": "shifts OH groups"}, {"frequency_cm-1": 263, "symmetry": "Ag", "relative_intensity": null, "raman_active": true, "kinetic_energy": "O 92%", "motion": "shifts OH groups"}, {"frequency_cm-1": 264, "symmetry": "Au (∥ b)", "relative_intensity": 0, "raman_active": false, "kinetic_energy": "O 84%", "motion": "shifts OH groups"}, {"frequency_cm-1": 301, "symmetry": "Ag", "relative_intensity": null, "raman_active": true, "kinetic_energy": "O 91%", "motion": "shifts OH groups"}, {"frequency_cm-1": 304, "symmetry": "Bg", "relative_intensity": null, "raman_active": true, "kinetic_energy": "O 58%, Li 37%", "motion": "shifts OH groups"}, {"frequency_cm-1": 305, "symmetry": "Bu (⊥ b)", "relative_intensity": 0, "raman_active": false, "kinetic_energy": "O 93%", "motion": "shifts OH groups"}, {"frequency_cm-1": 318, "symmetry": "Au (∥ b)", "relative_intensity": 13, "raman_active": false, "kinetic_energy": "Li 80%, O 15%"}, {"frequency_cm-1": 319, "symmetry": "Bg", "relative_intensity": null, "raman_active": true, "kinetic_energy": "Li 57%, O 40%"}, {"frequency_cm-1": 322, "symmetry": "Bu (⊥ b)", "relative_intensity": 3, "raman_active": false, "kinetic_energy": "O 95%", "motion": "shifts OH groups"}, {"frequency_cm-1": 366, "symmetry": "Ag", "relative_intensity": null, "raman_active": true, "kinetic_energy": "Li 63%, H 20%, O 16%"}, {"frequency_cm-1": 377, "symmetry": "Au (∥ b)", "relative_intensity": 3, "raman_active": false, "kinetic_energy": "Li 84%, O 15%"}, {"frequency_cm-1": 424, "symmetry": "Bu (⊥ b)", "relative_intensity": 100, "raman_active": false, "kinetic_energy": "Li 67%, O 20%"}, {"frequency_cm-1": 443, "symmetry": "Bg", "relative_intensity": null, "raman_active": true, "kinetic_energy": "Li 83%, O 16%"}, {"frequency_cm-1": 448, "symmetry": "Au (∥ b)", "relative_intensity": 80, "raman_active": false, "kinetic_energy": "Li 65%, O 19%, H 16%"}, {"frequency_cm-1": 455, "symmetry": "Bg", "relative_intensity": null, "raman_active": true, "kinetic_energy": "Li 90%"}, {"frequency_cm-1": 477, "symmetry": "Bu (⊥ b)", "relative_intensity": 29, "raman_active": false, "kinetic_energy": "Li 58%, H 31%"}, {"frequency_cm-1": 506, "symmetry": "Au (∥ b)", "relative_intensity": 3, "raman_active": false, "kinetic_energy": "H 81%, Li 18%", "motion": "turns OH groups"}, {"frequency_cm-1": 521, "symmetry": "Ag", "relative_intensity": null, "raman_active": true, "kinetic_energy": "Li 69%, H 28%"}, {"frequency_cm-1": 533, "symmetry": "Bu (⊥ b)", "relative_intensity": 57, "raman_active": false, "kinetic_energy": "H 56%, Li 35%"}, {"frequency_cm-1": 535, "symmetry": "Ag", "relative_intensity": null, "raman_active": true, "kinetic_energy": "Li 84%"}, {"frequency_cm-1": 587, "symmetry": "Bu (⊥ b)", "relative_intensity": 6, "raman_active": false, "kinetic_energy": "Li 95%"}, {"frequency_cm-1": 594, "symmetry": "Bg", "relative_intensity": null, "raman_active": true, "kinetic_energy": "H 91%", "motion": "turns OH groups"}, {"frequency_cm-1": 595, "symmetry": "Ag", "relative_intensity": null, "raman_active": true, "kinetic_energy": "H 50%, Li 43%"}, {"frequency_cm-1": 673, "symmetry": "Ag", "relative_intensity": null, "raman_active": true, "kinetic_energy": "H 95%", "motion": "turns OH groups"}, {"frequency_cm-1": 674, "symmetry": "Bu (⊥ b)", "relative_intensity": 12, "raman_active": false, "kinetic_energy": "H 97%", "motion": "turns OH groups"}, {"frequency_cm-1": 676, "symmetry": "Au (∥ b)", "relative_intensity": 29, "raman_active": false, "kinetic_energy": "H 90%", "motion": "turns OH groups"}, {"frequency_cm-1": 677, "symmetry": "Bg", "relative_intensity": null, "raman_active": true, "kinetic_energy": "H 97%", "motion": "turns OH groups"}, {"frequency_cm-1": 808, "symmetry": "Au (∥ b)", "relative_intensity": 39, "raman_active": false, "kinetic_energy": "H 98%", "motion": "turns OH groups"}, {"frequency_cm-1": 824, "symmetry": "Ag", "relative_intensity": null, "raman_active": true, "kinetic_energy": "H 96%", "motion": "turns OH groups"}, {"frequency_cm-1": 832, "symmetry": "Bg", "relative_intensity": null, "raman_active": true, "kinetic_energy": "H 97%", "motion": "turns OH groups"}, {"frequency_cm-1": 840, "symmetry": "Bu (⊥ b)", "relative_intensity": 11, "raman_active": false, "kinetic_energy": "H 98%", "motion": "turns OH groups"}, {"frequency_cm-1": 3677, "symmetry": "Ag", "relative_intensity": null, "raman_active": true, "kinetic_energy": "H 94%", "motion": "stretches O–H"}, {"frequency_cm-1": 3680, "symmetry": "Bu (⊥ b)", "relative_intensity": 38, "raman_active": false, "kinetic_energy": "H 94%", "motion": "stretches O–H"}, {"frequency_cm-1": 3798, "symmetry": "Ag", "relative_intensity": null, "raman_active": true, "kinetic_energy": "H 94%", "motion": "stretches O–H"}, {"frequency_cm-1": 3799, "symmetry": "Bu (⊥ b)", "relative_intensity": 5, "raman_active": false, "kinetic_energy": "H 94%", "motion": "stretches O–H"}, {"frequency_cm-1": 3820, "symmetry": "Ag", "relative_intensity": null, "raman_active": true, "kinetic_energy": "H 94%", "motion": "stretches O–H"}, {"frequency_cm-1": 3821, "symmetry": "Bu (⊥ b)", "relative_intensity": 5, "raman_active": false, "kinetic_energy": "H 94%", "motion": "stretches O–H"}]}, "structure": {"cell": {"a": 6.321, "b": 5.291, "c": 6.354, "beta": 106.16}, "sites": [["Cs", "2e", 0.1563, 0.25, 0.2747], ["Li", "4f", 0.3497, 0.0035, 0.8156], ["O", "2e", 0.1182, 0.25, 0.7881], ["O", "2e", 0.5977, 0.25, 0.9295], ["O", "2e", 0.6838, 0.25, 0.4093], ["H", "2e", -0.0066, 0.25, 0.6592], ["H", "2e", 0.6219, 0.25, 0.5312], ["H", "2e", 0.7307, 0.25, 0.8842]], "relaxed_in": "r²SCAN", "starting_structure": "a calculated one from the Materials Project"}, "ground_state": {"method": "r²SCAN", "program": "dft", "energy_above_hull_meV_per_atom": 0, "magnetic_order": "none"}, "notes_on_the_results": {"notes": ["The Born charges, as means over directions and each element's atoms, are 1.29 for Cs, 1.00 for Li, −1.42 for O and 0.32 for H.", "The remaining notes are on the crystal's structure and ground state.", "Learned potentials relaxed some other structures of this formula and put them higher, and DFT didn't calculate them, so one may still be lower."]}, "run_times": {"this_property": ["r²SCAN DFPT Γ-point phonons, permittivity and Born charges with their ground state (18 atoms, 54 k-points, further k-points of its own for the field's response): 25 s on 16 vCPUs (Intel Xeon)."]}}